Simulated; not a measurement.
{"formula": "AgSb2O6", "space_group": "C2/m", "property": "band gap and magnetic moments under pressure", "method": {"name": "r²SCAN, from cells of slightly less and more volume with the shape and atoms relaxed, at 0 K", "program": "dft", "known_error": "In our tests of r²SCAN on nine mostly stiff crystals without moments, the gap's dE/d ln V was on average 1.0 eV from the measured one and its dE/dP 7 meV per GPa, though a soft crystal's error per GPa can be many times that, and those tests say nothing of a magnet's slopes."}, "notes": ["The slopes leave out spin–orbit coupling, which can change them.", "The remaining notes are on the crystal's structure and ground state.", "r²SCAN can choose the wrong magnetic order, or give one to a crystal that really has none."], "caution": "Some of these results are doubtful; see the notes after them.", "structure": {"cell": {"a": 5.233, "b": 9.238, "c": 4.783, "beta": 95.48}, "sites": [["Ag", "2a", 0, 0, 0], ["Sb", "4h", 0, 0.3312, 0.5], ["O", "4i", 0.3483, 0, 0.2752], ["O", "8j", 0.2029, 0.183, 0.7258]], "relaxed_in": "r²SCAN", "starting_structure": "a calculated one, made by putting other elements into a structure from the Materials Project or the Crystallography Open Database and relaxing it with the learned potential PET-OMat"}, "values": {"gap_slope_with_pressure_meV_per_GPa": -11.4, "gap_slope_with_log_volume_eV": 1.13, "least_direct_gap_slope_with_log_volume_eV": 0.72, "log_moment_slope_with_log_volume": -0.31, "hydrostatic_bulk_modulus_GPa": 98.7}, "ground_state": {"method": "r²SCAN", "program": "dft", "energy_above_hull_meV_per_atom": 31, "band_gap_eV": 0.2, "band_gap_with_spin_orbit_eV": 0.2, "magnetic_order": "antiferromagnetic", "kind_of_order_is_decided_in_this_method": false}, "notes_on_the_results": {"notes": ["With 1% less and more volume (steps of 0.01 in ln V), and the shape and atoms relaxed, in the same magnetic order, the pressure changes by +1.02 and −0.96 GPa, which is a bulk modulus of 98.7 GPa. Each 1% of volume changes a by 0.14%, b by 0.17% and c by 0.72%, and the angles too.", "The r²SCAN gap changes by −12 meV when squeezed and by +10 meV when stretched, so dE/d ln V is 1.13 eV and dE/dP is −11.4 meV per GPa.", "The least direct gap changes by −8 meV when squeezed and by +6 meV when stretched, so its dE/d ln V is 0.72 eV and its dE/dP is −7.3 meV per GPa.", "The integral of the spin density's size, which is 0.10 μB per atom, changes by +0.30% when squeezed and by −0.32% when stretched, so d ln m/d ln V is −0.31.", "In this method a strain lowers the structure's energy, so it is mechanically unstable, and these results are for it with its symmetry kept.", "A slope of under 1 eV in the volume is within the method's error, so even its sign is unsure.", "The remaining notes are on the crystal's structure and ground state.", "The crystal's relaxation began in space group P-31m with 9 atoms in the primitive cell, and didn't keep that symmetry.", "The magnetic order is undecided, since the states that were compared may fill their orbitals differently.", "Against the structure on which the magnetic orders were first compared, the lowest one's relaxation strains the crystal by up to 5.1% and shifts atoms by up to 0.11 Å.", "Without a U, the gap in r²SCAN of a compound with moments on an open d shell can be several times too narrow."]}, "run_times": {"this_property": ["r²SCAN relaxation in a fixed cell, 7 runs (18 atoms, 175 k-points, spin-polarised): from 15 s (1 step) to 30 s (5 steps) on 16 vCPUs (AMD EPYC), summing to 2.7 min.", "r²SCAN single point with band energies, 3 runs (18 atoms, 175 k-points, bands at 175 k-points, spin-polarised): 19 to 31 s each on 16 vCPUs (AMD EPYC), summing to 73 s.", "Together these used 63 vCPU-minutes."]}}